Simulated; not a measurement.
{"formula": "CuNb4Se8", "space_group": "C2/m", "property": "relaxed structure and formation energy", "method": {"name": "r²SCAN+rVV10", "program": "dft", "known_error": "On layered crystals in our tests, it missed measured formation enthalpies by 0.08 eV per atom and volumes by 1.9% on average. Its competing phases and elements may have used any of our builds. Put on one zero, their energies agreed within 0.13 meV per atom in nine of ten, but about one magnetic run in fifty ended in another state."}, "notes": ["A learned potential took the relaxation's first steps, and DFT finished it. No distortion of lower symmetry was looked for, except any that an order of spins or orbitals brings, so the crystal may be unstable against one.", "The hull is built from a list of measured and predicted phases of these elements, in the same method. Most of those were relaxed by a learned potential and then loosely by DFT, which in a few left the potential's cell as it was.", "In our tests the cohesive energies of 22 transition metals missed by 0.4 eV per atom on average, and a compound carries its elements' errors in proportion.", "The states at the Fermi level are averaged over about 0.1 eV.", "A label such as Nb1 counts that element's sites, in the structure's order.", "The formation energy is relative to fcc Cu, bcc Nb and trigonal Se.", "The relaxed crystal is itself among the listed phases, one from the Materials Project."], "structure": {"cell": {"a": 26.045, "b": 3.489, "c": 6.026, "beta": 103.08}, "sites": [["Cu", "2a", 0, 0, 0], ["Nb", "4i", 0.1253, 0, 0.1136], ["Nb", "4i", 0.3745, 0, 0.3593], ["Se", "4i", 0.0583, 0, 0.7191], ["Se", "4i", 0.192, 0, 0.8588], ["Se", "4i", 0.3112, 0, 0.642], ["Se", "4i", 0.4388, 0, 0.7638]], "relaxed_in": "r²SCAN+rVV10", "before_relaxation": {"source": "a calculated one from the Materials Project", "space_group": "C2/m", "cell": {"a": 26.584, "b": 3.513, "c": 6.07, "beta": 102.76}, "sites": [["Cu", "2a", 0, 0, 0], ["Nb", "4i", 0.1238, 0, 0.1114], ["Nb", "4i", 0.3761, 0, 0.3607], ["Se", "4i", 0.058, 0, 0.7202], ["Se", "4i", 0.1893, 0, 0.855], ["Se", "4i", 0.3141, 0, 0.6457], ["Se", "4i", 0.4392, 0, 0.7644]]}}, "values": {"formation_energy_eV_per_atom": -0.925, "energy_above_hull_meV_per_atom": 14, "cohesive_energy_eV_per_atom": 4.99, "band_gap_eV": 0.0, "states_at_fermi_level_per_eV_per_atom": 0.47, "unenhanced_sommerfeld_coefficient_mJ_per_K2_per_mol_of_atoms": 1.11, "density_g_per_cm3": 6.64, "volume_Å3_per_atom": 20.51, "magnetic_order": "none", "dimensions_of_bonding": 2, "is_polar": false, "nearest_neighbours_Å": {"Cu–Se": 2.52, "Nb–Se": 2.57}, "neighbours": {"Cu": "6 Se (2 at 2.52 and 4 at 2.57 Å) and 2 Nb at 3.18 Å [CuSe₆ octahedron, angles 86 to 94°]", "Nb1": "6 Se at 2.57 to 2.63 Å, 1 Cu at 3.18 Å and 4 Nb (2 at 3.34 and 2 at 3.49 Å) [NbSe₆ trigonal prism]", "Nb2": "6 Se at 2.59 to 2.63 Å and 4 Nb (2 at 3.34 and 2 at 3.49 Å) [NbSe₆ trigonal prism]", "Se1": "1 Cu at 2.52 Å and 3 Nb (2 at 2.59 and 1 at 2.61 Å)", "Se2": "3 Nb (1 at 2.57 and 2 at 2.60 Å)", "Se3": "3 Nb at 2.62 Å", "Se4": "2 Cu at 2.57 Å and 3 Nb at 2.63 Å"}, "shortest_distances_of_other_pairs_Å": {"Cu–Cu": 3.49}, "lowest_mixture_of_other_formulas": [{"formula": "CuNb2Se4", "space_group": "Pmm2", "share_of_atoms": 0.538, "formation_energy_eV_per_atom": -0.88, "structure_is_from": "our own calculations"}, {"formula": "NbSe2", "space_group": "P6_3/mmc", "share_of_atoms": 0.462, "formation_energy_eV_per_atom": -1.009, "structure_is_from": "the Materials Project"}], "energy_above_that_mixture_meV_per_atom": 14}, "notes_on_the_results": {"notes": ["Through its 6 Se, Cu shares faces with 2 Nb, edges with 2 Cu, and corners with 12 Nb. Through its 6 Se, Nb1 shares a face with 1 Cu, edges with 6 Nb, and corners with 2 Cu. Through its 6 Se, Nb2 shares edges with 6 Nb, and corners with 4 Cu.", "The strongest bonds, judged by their lengths, form layers, and the shortest contact between those is Se–Se at 3.57 Å.", "Another structure of this formula, one from our own calculations in space group Pm, lies 10 meV per atom below the crystal. That structure has a formation energy of −0.936 eV per atom and 21.4 Å³ per atom, and is listed with 13 atoms in its primitive cell. On its own mesh of k-points, that structure's gap is zero in r²SCAN+rVV10 (a full calculation may find another magnetic order, and a gap that differs by about 1 eV).", "No lower state came from starting with parallel or opposed spins."]}, "run_times": {"relaxation_and_ground_state": ["The learned potential PET-MAD, first guess at the structure, which DFT may not use (13 atoms): 15 s on 4 vCPUs (Intel Xeon).", "r²SCAN+rVV10 single point (13 atoms, 49 k-points, spin-polarised): 43 s on 4 vCPUs (AMD EPYC).", "r²SCAN+rVV10 single point, 10 runs (light settings): from 6 s (13 atoms, 120 k-points) to 32 s (26 atoms, 60 k-points, spin-polarised) on 16 vCPUs (AMD EPYC), summing to 3.1 min.", "r²SCAN+rVV10 relaxation, 2 runs (13 atoms): 27 s (320 k-points, 4 steps) and 30 s (196 k-points, 8 steps) on 16 vCPUs (AMD EPYC).", "r²SCAN+rVV10 single point with band energies (13 atoms, 192 k-points, bands at 230 k-points): 31 s on 16 vCPUs (AMD EPYC).", "Together these used 77 vCPU-minutes."]}}